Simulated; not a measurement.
{"formula": "Ba8CoNb6O24", "space_group": "P-3m1", "property": "magnetic ground state among collinear orders", "method": {"name": "r²SCAN+U (U = 2.3 eV on Co)", "program": "dft", "known_error": "On oxides and halides with a U in our tests, it told rightly whether a magnet has a net moment or is an antiferromagnet in 158 of 184, missed measured ordered moments by 0.3 μB on average, and gave an order to 10 of 11 that really have none. Its competing phases and elements may have used any of our builds. Put on one zero, their energies agreed within 0.13 meV per atom in nine of ten, but about one magnetic run in fifty ended in another state."}, "notes": ["The moments are spins alone, and a site's is that within a sphere whose radius is about 0.4 of its atom's shortest bond.", "A label such as O3 counts that element's sites, in the structure's order.", "In our tests on oxides, the gap in r²SCAN with a U missed measured ones by 0.5 eV on average, and was about as often too wide as too narrow."], "caution": "Some of these results are doubtful; see the notes after them.", "structure": {"cell": {"a": 5.801, "c": 18.928}, "sites": [["Ba", "2c", 0, 0, 0.1857], ["Ba", "2d", "1/3", "2/3", 0.0616], ["Ba", "2d", "1/3", "2/3", 0.4559], ["Ba", "2d", "1/3", "2/3", 0.6824], ["Co", "1a", 0, 0, 0], ["Nb", "2c", 0, 0, 0.3853], ["Nb", "2d", "1/3", "2/3", 0.2535], ["Nb", "2d", "1/3", "2/3", 0.8786], ["O", "6i", 0.1637, 0.8363, 0.5707], ["O", "6i", 0.1692, 0.8308, 0.3072], ["O", "6i", 0.1726, 0.8274, 0.9342], ["O", "6i", 0.4988, 0.5012, 0.1871]], "relaxed_in": "r²SCAN+U (U = 2.3 eV on Co)", "starting_structure": "a calculated one from the Materials Project"}, "values": {"magnetic_order": "ferromagnetic", "kind_of_order_is_decided_in_this_method": false, "net_moment_μB_per_formula_unit": 3.0, "magnetisation_T": 0.063, "site_moments_μB": {"Co": 2.65, "O3": 0.03}, "list_of_orders": [{"order": "spins opposed in 2/3 of the Co–Co pairs at 5.80 Å and all at 18.93 Å", "energy_meV_per_magnetic_atom": -0.7}, {"order": "spins opposed in 2/3 of the Co–Co pairs at 5.80 Å and none at 18.93 Å", "energy_meV_per_magnetic_atom": -0.6}, {"order": "parallel spins", "energy_meV_per_magnetic_atom": 0}, {"order": "spins opposed in none of the Co–Co pairs at 5.80 Å and all at 18.93 Å", "energy_meV_per_magnetic_atom": 0.0}]}, "ground_state": {"method": "r²SCAN+U", "program": "dft", "energy_above_hull_meV_per_atom": 0}, "notes_on_the_results": {"notes": ["By their coarse meshes of k-points, the list's energies can be several meV off.", "The lowest orders that were compared lie within 1 meV per magnetic atom of each other, so in this method the crystal would order only below about 10 K, if at all, unless other pairs of spins couple more strongly.", "The magnetic order is undecided, since the lowest states are too close to rank with confidence. One of them has opposed spins and no net moment, and the values are for another.", "No state is clearly lower than this one, of those found from five collinear starts. The list's distances and energies, per Co, are from rougher runs with fewer k-points, on the structure relaxed from parallel spins. With the full k-points, and relaxed only where that promised a gain, the best other state lies 0.7 meV per Co lower. That is so slight that parallel spins are shown by convention. The gap depends on the order: in r²SCAN+U and on the same k-points, another state, with opposed spins and no net moment, has a gap that is 0.20 eV wider. The list leaves out the state without moments, which lies at +2467.", "The electrons with a U may settle in several states, and this is the lowest that a search found in this cell. The orbitals with a U have less symmetry than the starting structure, and the atoms were free to follow. A run that starts from free atoms' orbitals, with high parallel spins, ends instead in a metal. That lies 21 meV per atom above the lowest state that a search of the orbitals finds, with both on a starting guess that a learned potential had relaxed and DFT hadn't."]}}